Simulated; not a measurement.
{"formula": "Sr3BiN", "space_group": "Pm-3m", "property": "electric field gradients and quadrupole couplings", "method": {"name": "r²SCAN+rVV10", "program": "dft", "known_error": "In our tests on 74 crystals, 83 quadrupole couplings of various elements lay typically 10% from the measured ones, and within 25% four times in five, though small ones can be far off."}, "notes": ["The gradients are for atoms at rest. Vzz is the tensor's principal value of largest size. A coupling is the size of eQVzz/h, for the isotope's tabulated quadrupole moment Q (Stone, IAEA, INDC(NDS)-0833, 2021).", "Spin–orbit coupling is left out, which can move the gradients at and beside Bi. In our tests it moved some heavy elements' by next to nothing, and Bi's in Bi₂Se₃ by over half.", "The remaining notes are on the crystal's structure and ground state.", "The ground state's two gaps alone don't show whether spin–orbit coupling has inverted the bands.", "Without spin–orbit coupling, the gap in r²SCAN+rVV10 of a compound of Pb, Bi or Po can be far wider than the real one, as it is in PbTe and Bi₂Te₃.", "With spin–orbit coupling a gap in r²SCAN+rVV10 is usually too narrow, unless the bands are inverted, so it needn't be nearer the real one than the gap without."], "caution": "The crystal's structure or ground state is in some doubt; see the notes after the results.", "values": {"sites": {"Sr": {"Vzz_1e21_V_per_m2": -20.1, "asymmetry": 0.0, "Vzz_axis": "along ⟨100⟩ (towards a neighbouring N)", "isotope": "87Sr", "quadrupole_coupling_size_MHz": 148, "highest_NQR_line_MHz": 24.6}, "Bi": {"Vzz_1e21_V_per_m2": 0.0}, "N": {"Vzz_1e21_V_per_m2": 0.0}}}, "structure": {"cell": {"a": 5.199}, "sites": [["Sr", "3c", 0, 0.5, 0.5], ["Bi", "1a", 0, 0, 0], ["N", "1b", 0.5, 0.5, 0.5]], "relaxed_in": "r²SCAN+rVV10", "starting_structure": "a calculated one from the Materials Project"}, "ground_state": {"method": "r²SCAN+rVV10", "program": "dft", "energy_above_hull_meV_per_atom": 0, "magnetic_order": "none"}, "notes_on_the_results": {"notes": ["The remaining notes are on the crystal's structure and ground state.", "Learned potentials relaxed some other structures of this formula and put them higher, and DFT didn't calculate them, so one may still be lower."]}, "run_times": {"this_property": ["r²SCAN+rVV10 single point with electric field gradients (5 atoms, 256 k-points): 4 s on 4 vCPUs (AMD EPYC)."]}}